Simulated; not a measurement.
{"formula": "Ca2PdAl6", "space_group": "P-3m1", "property": "relaxed structure and formation energy", "method": {"name": "r²SCAN", "program": "dft", "known_error": "On alloys and other crystals with few anions or none in our tests, it missed measured formation enthalpies by 0.05 eV per atom and volumes by 1.5% on average. Its competing phases and elements may have used any of our builds. Put on one zero, their energies agreed within 0.13 meV per atom in nine of ten, but about one magnetic run in fifty ended in another state."}, "notes": ["A learned potential took the relaxation's first steps, and DFT finished it. No distortion of lower symmetry was looked for, except any that an order of spins or orbitals brings, so the crystal may be unstable against one.", "The hull is built from a list of measured and predicted phases of these elements, in the same method. Most of those were relaxed by a learned potential and then loosely by DFT, which in a few left the potential's cell as it was.", "In our tests the cohesive energies of 22 transition metals missed by 0.4 eV per atom on average, and a compound carries its elements' errors in proportion.", "The states at the Fermi level are averaged over about 0.1 eV.", "The formation energy is relative to fcc Ca, fcc Pd (ferromagnetic in r²SCAN, unlike the real metal; the moments lower that metal by about 10 meV per Pd atom) and fcc Al.", "Our list of phases has no other structure of this formula, so none was compared."], "values": {"formation_energy_eV_per_atom": -0.413, "energy_above_hull_meV_per_atom": 90, "cohesive_energy_eV_per_atom": 3.73, "band_gap_eV": 0.0, "states_at_fermi_level_per_eV_per_atom": 0.39, "unenhanced_sommerfeld_coefficient_mJ_per_K2_per_mol_of_atoms": 0.93, "density_g_per_cm3": 3.28, "volume_Å3_per_atom": 19.6, "magnetic_order": "none", "dimensions_of_bonding": 3, "is_polar": false, "nearest_neighbours_Å": {"Pd–Al": 2.63, "Ca–Al": 3.14}, "neighbours": {"Ca": "9 Al (6 at 3.14 and 3 at 3.24 Å), 3 Pd at 3.39 Å and 3 Ca at 3.63 Å", "Pd": "6 Al at 2.63 Å and 6 Ca at 3.39 Å [icosahedron]", "Al": "1 Pd at 2.63 Å, 6 Al (2 at 2.70, 2 at 2.85 and 2 at 2.88 Å) and 3 Ca (2 at 3.14 and 1 at 3.24 Å)"}, "lowest_mixture_of_other_formulas": [{"formula": "Ca2Pd3Al9", "space_group": "Cmcm", "share_of_atoms": 0.518, "formation_energy_eV_per_atom": -0.659, "structure_is_by_analogy": true}, {"formula": "CaAl2", "space_group": "Fd-3m", "share_of_atoms": 0.444, "formation_energy_eV_per_atom": -0.363, "structure_is_from": "the Materials Project"}, {"formula": "Al", "share_of_atoms": 0.037}], "energy_above_that_mixture_meV_per_atom": 90}, "structure": {"cell": {"a": 5.729, "c": 6.205}, "sites": [["Ca", "2d", "1/3", "2/3", 0.1207], ["Pd", "1a", 0, 0, 0], ["Al", "6i", 0.1675, 0.8325, 0.6712]], "relaxed_in": "r²SCAN", "before_relaxation": {"source": "a calculated one from the Alexandria database", "space_group": "P-3m1", "cell": {"a": 5.838, "c": 6.049}, "sites": [["Ca", "2d", "1/3", "2/3", 0.134], ["Pd", "1a", 0, 0, 0], ["Al", "6i", 0.1707, 0.8293, 0.6724]]}}, "notes_on_the_results": {"notes": ["No moments survive from a start with parallel spins. The first, coarse run had moments, which died in the relaxation."]}, "run_times": {"relaxation_and_ground_state": ["The learned potential PET-MAD, first guess at the structure, which DFT may not use (9 atoms): 13 s on 4 vCPUs (AMD EPYC).", "r²SCAN single point, 4 runs (9 atoms): from 10 s (180 k-points, light settings) to 24 s (4×4×4 k-mesh, spin-polarised) on 4 vCPUs (Intel Xeon), summing to 71 s.", "r²SCAN relaxation, 2 runs (9 atoms, 288 k-points, spin-polarised, 6 steps): 14 to 16 s each on 16 vCPUs (Intel Xeon).", "r²SCAN single point with band energies (9 atoms, 336 k-points, bands at 189 k-points): 9 s on 16 vCPUs (Intel Xeon).", "Together these used 16 vCPU-minutes."]}}